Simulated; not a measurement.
{"property": "adsorption energy", "adsorbate": "SiH3(NSi2H6)", "adsorbate_name": "trisilylamine", "adsorbate_formula": "H9NSi3", "surface": "bare wurtzite ZnO(10-10)", "series": ["Adsorption of the monoaminosilanes on bare wurtzite ZnO(10-10), changing the amino group", "Adsorption of SiH3(NSi2H6) on the bare nonpolar faces of hexagonal semiconductors, changing the compound", "Adsorption of SiH3(NSi2H6) on bare oxides, changing the oxide", "Adsorption of SiH3(NSi2H6) on wurtzite ZnO(10-10), changing how the surface is ended"], "definition": "The energy of the slab with one adsorbate, less those of the relaxed clean slab and the free adsorbate, so that a negative one means binding. It has no zero-point, thermal or spin–orbit term.", "method": "Plane-wave PAW DFT, with a dipole correction and Gaussian smearing of 0.01 eV, extrapolated to none. r²SCAN+rVV10 relaxed the slabs at a cutoff of 570 eV with the Γ point. rev-vdW-DF2, RPBE-D3, HSE06-D3 and ωB97M-V are self-consistent single points on those structures, at 510 eV (570 for ωB97M-V). D3 is the dftd3 library's, with zero damping for RPBE and Becke–Johnson damping for HSE06. The free adsorbate is in a box, at Γ, relaxed from a conformer that the learned potential OrbMol chose. The DFT code's cutoffs are the middle of a smooth edge, and its single points have its search for lower electronic states. The slab's runs have no spin, and that with the adsorbate was tested for a magnetic state.", "slab": "The slab was cut from the bulk crystal, with 4 bilayers, of which the lowest 2 are held. Its back is bare and relaxed. Its cell has 64 Zn and 64 O, and one adsorbate on one side, which is 0.75 per nm².", "search": "The learned potential PET-MAD with D3 and another learned potential proposed poses from 240 starts and 48 further moves. DFT took a few steps in 16 trials, and went on to relax 8. The search was for the whole molecule, and didn't look for its reactions, whose products may lie much lower. Starts were put in contact, so a barrier may lie between the gas and a structure here.", "known_errors": "Against 25 measured energies of small molecules on bare MgO, TiO₂ and ZnO, r²SCAN+rVV10 passed our check. It missed them by 0.12 eV on average (20% of their mean), always binding too strongly, and changes between like cases by 0.08 eV (23%). The other methods' errors in the energies were 9% in rev-vdW-DF2, 17% in RPBE-D3, 24% in HSE06-D3 and 19% in ωB97M-V. None of those adsorbates had Si, so this case counts as unchecked. In 76 adsorptions of molecules on silicon and, less often, its oxide and nitride, mostly weak ones, the mean differences from our values corrected to CCSD(T) were 8% (0.05 eV) for r²SCAN+rVV10, 10% for rev-vdW-DF2, 12% for ωB97M-V, 15% for RPBE-D3 and 17% for HSE06-D3. In 70 random cases, two searches that were at least as thorough as this one differed by over 0.05 eV in five (by up to 1.2 eV, or about 50%), and in a sixth only one of them found a minimum with the molecule whole. So a lower structure is missed in a few per cent or more. In 25 cases, 1.3 to 2 times the area moved the energy by 0.02 eV on average (1%), and 0.19 at most. In 27 cases on nine crystalline faces, a slab half as thick again moved it by 0.01 eV on average (1%) and 0.08 at most, but on rutile TiO₂(110) the thickness moved it by up to 0.3 eV (12%).", "adsorption_energy_eV": {"r²SCAN+rVV10": -1.32, "rev-vdW-DF2": -1.06, "RPBE-D3": -1.34, "HSE06-D3": -1.41, "ωB97M-V": -1.23}, "agreement": "The 5 functionals agree on the sign. They span 0.35 eV, or 27% of r²SCAN+rVV10's value.", "lower_product_from_another_start": {"about": "So in r²SCAN+rVV10 the whole adsorbate is at best metastable. The barrier to this wasn't calculated and may be high, and other products may lie lower.", "binding": "It is split into H7NSi3 (bonded to the surface's O) and 2 × H (bonded to the surface's Zn). Within the adsorbate 2 Si–H bonds opened. Within the slab 2 Zn–O bonds opened.", "energy_from_the_same_zero_eV": {"r²SCAN+rVV10": -3.57, "rev-vdW-DF2": -3.22, "RPBE-D3": -3.45, "HSE06-D3": -3.65, "ωB97M-V": -3.68}}, "log10_of_the_desorption_rate_per_s": {"about": "Only an estimate, which takes the binding energy for the barrier. Its prefactor of 1e16 per second is assumed, and could be off by two or three powers of ten. Each 0.1 eV of error in the energy is about another, and r²SCAN+rVV10 mostly binds too strongly, so the true rate is probably higher, and may lie outside the range. A reaction may come first.", "150 °C": {"r²SCAN+rVV10": 0, "range_over_the_functionals": [-1, 3]}, "300 °C": {"r²SCAN+rVV10": 4, "range_over_the_functionals": [4, 7]}}, "in_r²SCAN+rVV10": {"geometry": {"about": "A bond here is a distance within 0.4 Å of the sum of two covalent radii, or 0.3 Å with H, and a partial one within about 0.7 Å.", "binding": "Its H is near enough to the surface's Zn for a long or partial bond.", "bonds_to_the_surface": {"adsorbate H (which had bonds to 1 Si) to surface Zn (which had bonds to 3 O)": {"ang": [1.95], "bond_index_ICOBI": [0.05]}}, "height_of_its_lowest_Si_over_the_outermost_O_ang": 2.41, "its_most_changed_bonds_free_and_adsorbed_ang": {"Si–H": [[1.484, 1.517], [1.484, 1.517], [1.484, 1.505], [1.484, 1.505]], "Si–N": [[1.733, 1.713], [1.733, 1.742], [1.733, 1.742]]}, "largest_move_in_the_slab_but_for_H_ang": {"Zn": 0.17}, "shortest_distance_to_its_periodic_images_ang": 6.12}, "parts_of_the_energy_eV": {"straining_the_slab": 0.15, "straining_the_adsorbate": 0.25, "between_its_periodic_images_without_the_slab": 0.0, "joining_the_two_in_those_shapes": -1.72}, "rVV10's_term_within_the_whole_eV": -0.49, "bader_charges_e": {"net_on_the_adsorbate's_atoms": 0.13, "at_its_closest_bonds_before_and_after": {"adsorbate H (which had bonds to 1 Si)": [-0.7, -0.69], "surface Zn (which had bonds to 3 O)": [1.25, 1.24]}}, "dipole_of_the_free_adsorbate_debye": 0.01, "shift_of_the_vacuum_level_on_adsorption_eV": -0.44, "other_relaxed_structures": [{"binding": "1 of its Si is bonded to 1 O of the surface; its N is bonded to 1 Zn of the surface.", "closest_bonds": ["adsorbate Si (which had bonds to 3 H and 1 N) to surface O (which had bonds to 3 Zn), 1.77 Å", "adsorbate N (which had bonds to 3 Si) to surface Zn (which had bonds to 3 O), 2.12 Å"], "energy_from_the_same_zero_eV": -1.29}], "structure": {"about": "In Å, from the slab's nearest atom, with z along the outward normal.", "cell_ang": [[12.903, 0.0, 0.0], [0.0, 10.392, 0.0], [0.0, 0.0, 30.0]], "adsorbate": ["Si -1.60 -4.87 2.64", "H -0.40 -5.44 1.94", "H -2.81 -5.44 1.94", "H -1.60 -5.44 4.01", "Si -3.10 -2.26 2.60", "N -1.60 -3.16 2.61", "Si -0.11 -2.26 2.60", "H -4.30 -3.12 2.56", "H -3.13 -1.47 3.86", "H -3.10 -1.14 1.58", "H -0.10 -1.14 1.58", "H -0.08 -1.47 3.86", "H 1.09 -3.12 2.56"], "nearest_atoms_of_the_slab": ["Zn 0.00 0.00 0.00", "Zn -3.20 0.00 0.00", "Zn -3.21 -5.16 -0.08", "Zn 0.00 -5.16 -0.08", "O -3.21 -3.30 0.17", "O 0.01 -3.30 0.16", "O -1.60 -0.74 -0.79", "O -4.82 -0.75 -0.77", "O 1.62 -0.75 -0.77", "O -1.60 -5.95 -0.78", "Zn -1.60 -2.70 -0.71", "O -6.43 -3.32 0.20", "O 3.23 -3.32 0.20", "Zn -4.84 -2.71 -0.66", "Zn 1.64 -2.71 -0.66", "O 0.00 1.85 0.21", "O -3.21 1.85 0.21", "O -4.81 -5.95 -0.75", "O 1.61 -5.95 -0.75", "Zn -1.60 -7.94 -0.63"]}}, "orbital_levels_from_the_vacuum_eV": {"about": "A thin slab's edges differ from a thick crystal's, and may be those of either face. An empty level within 1.2 eV of the vacuum is left out.", "r²SCAN+rVV10": {"clean_slab_over_the_whole_zone": {"highest_filled": -5.9, "lowest_empty": -4.64}, "free_adsorbate": {"highest_filled": -6.68}, "with_the_adsorbate_on_the_mesh": {"highest_filled": -5.47, "lowest_empty": -4.16, "shares_of_those_on_the_adsorbate": [0.0, 0.02]}}, "HSE06": {"clean_slab_over_the_whole_zone": {"highest_filled": -6.7, "lowest_empty": -4.16}, "free_adsorbate": {"highest_filled": -7.3}, "with_the_adsorbate_on_the_mesh": {"highest_filled": -6.31, "lowest_empty": -3.71, "shares_of_those_on_the_adsorbate": [0.0, 0.02]}}}, "runs_below": "They are those on the slab with its adsorbate, and any that ran out of memory. The references' had like inputs, and are left out with their warnings. The first steps were stopped after six on purpose, which the DFT code can call a failure.", "run_times": ["relaxations with a learned potential, and not DFT (141 atoms): 26 s on one shared H100.", "search for poses with the learned potential PET-MAD-S 1.6.0 and D3 (141 atoms): 954 s on 16 vCPUs (Intel Xeon).", "r²SCAN+rVV10 first steps from several poses in the DFT code, 5 runs (141 atoms): 346 to 636 s each on 8 vCPUs (Intel Xeon).", "r²SCAN+rVV10 relaxation, 6 runs (141 atoms): 82 to 475 s each on 8 vCPUs (AMD EPYC, Intel Xeon).", "r²SCAN+rVV10 single point, 3 runs (141 atoms): 215 to 226 s each on 8 vCPUs (AMD EPYC, Intel Xeon).", "rev-vdW-DF2 and RPBE single points, 2 runs (141 atoms): 47 to 80 s each on 8 vCPUs (AMD EPYC).", "HSE06 single point, 2 runs (141 atoms): 435 to 570 s each on 8 vCPUs (AMD EPYC).", "run in the DFT code that needed more memory, 2 runs: 712 to 716 s each on 8 vCPUs (Intel Xeon).", "ωB97M-V single point, 2 runs (141 atoms): 592 to 605 s each on 16 vCPUs (AMD EPYC)."]}